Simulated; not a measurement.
{"series": "Rh(Me-amd)(CO)* → Rh(Me-amd)* + CO* (Me-amd is N,N'-dimethylacetamidinate, C4H9N2), on the clean faces of conductors", "what_changes": "the face", "about": "These values are gathered from the members' own records, and the series may have further members that aren't given here. A pair of members is compared in the methods that have both. The methods disagree on it if two put it in opposite orders, each by more than any stated margin, and it's otherwise too close to tell if one is within that margin. Signs are counted likewise. A percentage is null where the mean size is within the margin. Agreement between methods doesn't show that they're right.", "quantities": [{"quantity": "the reaction's energy, in eV", "methods_and_checks": ["Plane-wave PAW DFT. rev-vdW-DF2 made the structures and vibrations, from starts that learned potentials proposed, and r²SCAN+rVV10, optB88-vdW and RPBE are single points on those structures. optB88-vdW is close kin to rev-vdW-DF2, so their agreement shows little, and RPBE has no dispersion, so it binds large fragments too weakly. A star marks what is adsorbed. Each fragment is alone in its cell on a clean face, where a film that grows is crowded and rough. Energies are electronic, with no zero-point energy unless they say so. Against 9 binding energies of H, O and small molecules on Ru, Rh and Ir, derived from measurements, the mean absolute error was 0.33 eV (29% of the mean size) in rev-vdW-DF2, 0.49 (43%) in r²SCAN+rVV10, 0.33 (29%) in optB88-vdW and 0.29 (25%) in RPBE. In rev-vdW-DF2, all of them were too strong. RPBE's error is mostly that of NH₃ and two alkanes, which it binds too weakly or not at all. In rev-vdW-DF2, 7 differences between them of over 0.2 eV (0.61 on average) were 25% off, and 100% had the right sign. So rev-vdW-DF2 missed our pass mark (0.2 eV and 25%, with differences under 50% off and 85% right in sign). Trends between faces are barely tested. No measured case had a halogen, a precursor or a large ligand, or was on Mo or a compound. In all 26 whole reactions that were checked against tabulated enthalpies (of metal halides, carbonyls and RuO₄), all four methods put the way from the gaseous precursor to the film too far uphill, by a mean 1.6 to 1.9 eV a molecule (47% to 57% of the mean size). Their spread doesn't show this error, and how it's shared among the steps is unknown."], "members": [{"member": "MnP-type RhSi(011)", "rev-vdW-DF2": 0.56, "r²SCAN+rVV10": 0.67, "optB88-vdW": 0.54, "RPBE": 0.53}, {"member": "Rh(111)", "rev-vdW-DF2": 0.6, "r²SCAN+rVV10": 0.64, "optB88-vdW": 0.65, "RPBE": 0.67}, {"member": "RhAl(110)", "rev-vdW-DF2": 0.62, "r²SCAN+rVV10": 0.61, "optB88-vdW": 0.57, "RPBE": 0.46}], "agreement": {"margin": 0.05, "all methods but RPBE": {"on_each_member's_sign": {"agree": 3, "disagree": 0}, "on_each_pair's_order": {"agree": 0, "disagree": 1, "too_close_to_tell": 2}}, "all methods": {"on_each_member's_sign": {"agree": 3, "disagree": 0}, "on_each_pair's_order": {"agree": 0, "disagree": 1, "too_close_to_tell": 2}}, "r²SCAN+rVV10 against rev-vdW-DF2": {"on_each_member's_sign": {"agree": 3, "disagree": 0}, "on_each_pair's_order": {"agree": 0, "disagree": 1, "too_close_to_tell": 2}, "mean_difference": 0.0467, "mean_absolute_difference_as_percent_of_the_mean_size": 9.0, "mean_absolute_difference_in_changes_between_members_as_percent_of_their_mean_size": null}, "optB88-vdW against rev-vdW-DF2": {"on_each_member's_sign": {"agree": 3, "disagree": 0}, "on_each_pair's_order": {"agree": 0, "disagree": 0, "too_close_to_tell": 3}, "mean_difference": -0.00667, "mean_absolute_difference_as_percent_of_the_mean_size": 6.7, "mean_absolute_difference_in_changes_between_members_as_percent_of_their_mean_size": null}, "RPBE against rev-vdW-DF2": {"on_each_member's_sign": {"agree": 3, "disagree": 0}, "on_each_pair's_order": {"agree": 0, "disagree": 1, "too_close_to_tell": 2}, "mean_difference": -0.04, "mean_absolute_difference_as_percent_of_the_mean_size": 14.6, "mean_absolute_difference_in_changes_between_members_as_percent_of_their_mean_size": null}}}, {"quantity": "the barrier, as the rise from the reactants to the highest of them, the top and the products, in eV", "methods_and_checks": ["Plane-wave PAW DFT. rev-vdW-DF2 made the structures and vibrations, from starts that learned potentials proposed, and r²SCAN+rVV10, optB88-vdW and RPBE are single points on those structures. optB88-vdW is close kin to rev-vdW-DF2, so their agreement shows little, and RPBE has no dispersion, so it binds large fragments too weakly. A star marks what is adsorbed. Each fragment is alone in its cell on a clean face, where a film that grows is crowded and rough. Energies are electronic, with no zero-point energy unless they say so. Against 15 barriers of small molecules on Ru, Rh, Ir and NiAl, derived from measurements (three are those of functionals that match molecular beams, one of them RPBE), the mean absolute error was 0.41 eV (46% of the mean size) in rev-vdW-DF2, 0.50 (55%) in r²SCAN+rVV10, 0.35 (39%) in optB88-vdW and 0.16 (18%) in RPBE. On average rev-vdW-DF2 put the 7 from the gas 0.56 eV (77%) too low, the 5 splittings on the surface 0.29 eV (31%) too low and the 3 recombinations 0.28 eV (22%) too high. In rev-vdW-DF2, 29 differences between them of over 0.2 eV (0.87 on average) were 58% off, and 86% had the right sign. So rev-vdW-DF2 missed our pass mark (0.2 eV and 25%, with differences under 50% off and 85% right in sign). RPBE met it. Trends between faces are barely tested. No measured case had a halogen, a precursor or a large ligand, or was on Mo or a silicide. In all 26 whole reactions that were checked against tabulated enthalpies (of metal halides, carbonyls and RuO₄), all four methods put the way from the gaseous precursor to the film too far uphill, by a mean 1.6 to 1.9 eV a molecule (47% to 57% of the mean size). Their spread doesn't show this error, and how it's shared among the steps is unknown."], "members": [{"member": "MnP-type RhSi(011)", "rev-vdW-DF2": 1.22, "r²SCAN+rVV10": 1.35, "optB88-vdW": 1.19, "RPBE": 1.18}, {"member": "Rh(111)", "rev-vdW-DF2": 0.6, "r²SCAN+rVV10": 0.64, "optB88-vdW": 0.65, "RPBE": 0.67}, {"member": "RhAl(110)", "rev-vdW-DF2": 0.85, "r²SCAN+rVV10": 0.82, "optB88-vdW": 0.81, "RPBE": 0.83}], "agreement": {"margin": 0.05, "all methods but RPBE": {"on_each_member's_sign": {"agree": 3, "disagree": 0}, "on_each_pair's_order": {"agree": 3, "disagree": 0}}, "all methods": {"on_each_member's_sign": {"agree": 3, "disagree": 0}, "on_each_pair's_order": {"agree": 3, "disagree": 0}}, "r²SCAN+rVV10 against rev-vdW-DF2": {"on_each_member's_sign": {"agree": 3, "disagree": 0}, "on_each_pair's_order": {"agree": 3, "disagree": 0}, "mean_difference": 0.0467, "mean_absolute_difference_as_percent_of_the_mean_size": 7.5, "mean_absolute_difference_in_changes_between_members_as_percent_of_their_mean_size": 25.8}, "optB88-vdW against rev-vdW-DF2": {"on_each_member's_sign": {"agree": 3, "disagree": 0}, "on_each_pair's_order": {"agree": 3, "disagree": 0}, "mean_difference": -0.00667, "mean_absolute_difference_as_percent_of_the_mean_size": 4.5, "mean_absolute_difference_in_changes_between_members_as_percent_of_their_mean_size": 14.5}, "RPBE against rev-vdW-DF2": {"on_each_member's_sign": {"agree": 3, "disagree": 0}, "on_each_pair's_order": {"agree": 3, "disagree": 0}, "mean_difference": 0.00333, "mean_absolute_difference_as_percent_of_the_mean_size": 4.9, "mean_absolute_difference_in_changes_between_members_as_percent_of_their_mean_size": 17.7}}}]}